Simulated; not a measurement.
{"formula": "Zr4SiC2P", "space_group": "P-6m2", "property": "relaxed structure and formation energy", "method": {"name": "r²SCAN", "program": "dft", "known_error": "On alloys and other crystals with few anions or none in our tests, it missed measured formation enthalpies by 0.05 eV per atom and volumes by 1.5% on average. Its competing phases and elements may have used any of our builds. Put on one zero, their energies agreed within 0.13 meV per atom in nine of ten, but about one magnetic run in fifty ended in another state."}, "notes": ["A learned potential took the relaxation's first steps, and DFT finished it. No distortion of lower symmetry was looked for, except any that an order of spins or orbitals brings, so the crystal may be unstable against one.", "The hull is built from a list of measured and predicted phases of these elements, in the same method. Most of those were relaxed by a learned potential and then loosely by DFT, which in a few left the potential's cell as it was.", "In our tests the cohesive energies of 22 transition metals missed by 0.4 eV per atom on average, and a compound carries its elements' errors in proportion.", "The states at the Fermi level are averaged over about 0.1 eV.", "A label such as Zr1 counts that element's sites, in the structure's order.", "Our list of phases has no other structure of this formula, so none was compared."], "values": {"formation_energy_eV_per_atom": -1.038, "energy_above_hull_meV_per_atom": 98, "cohesive_energy_eV_per_atom": 6.79, "band_gap_eV": 0.0, "states_at_fermi_level_per_eV_per_atom": 0.34, "unenhanced_sommerfeld_coefficient_mJ_per_K2_per_mol_of_atoms": 0.81, "density_g_per_cm3": 5.79, "volume_Å3_per_atom": 16.05, "magnetic_order": "none", "dimensions_of_bonding": 3, "is_polar": false, "nearest_neighbours_Å": {"Zr–C": 2.33, "Zr–P": 2.65, "Zr–Si": 2.84}, "neighbours": {"Zr1": "3 C at 2.36 Å, 3 P at 2.65 Å and 10 Zr (3 at 3.23, 6 at 3.40 and 1 at 3.56 Å) [ZrC₃P₃ octahedron, angles 80 to 94°]", "Zr2": "3 C at 2.33 Å, 3 Si at 2.84 Å and 9 Zr (3 at 3.23 and 6 at 3.40 Å)", "Si": "6 Zr at 2.84 Å [trigonal prism]", "C": "6 Zr (3 at 2.33 and 3 at 2.36 Å)", "P": "6 Zr at 2.65 Å"}, "shortest_distances_of_other_pairs_Å": {"Si–Si": 3.4}, "lowest_mixture_of_other_formulas": [{"formula": "ZrC", "space_group": "Fm-3m", "share_of_atoms": 0.5, "formation_energy_eV_per_atom": -1.003, "structure_is_from": "the Materials Project"}, {"formula": "ZrP", "space_group": "P6_3/mmc", "share_of_atoms": 0.25, "formation_energy_eV_per_atom": -1.557, "structure_is_from": "the Materials Project"}, {"formula": "ZrSi", "space_group": "Cmcm", "share_of_atoms": 0.25, "formation_energy_eV_per_atom": -0.98, "structure_is_from": "the Materials Project"}], "energy_above_that_mixture_meV_per_atom": 98}, "structure": {"cell": {"a": 3.404, "c": 12.797}, "sites": [["Zr", "2g", 0, 0, 0.3608], ["Zr", "2h", "1/3", "2/3", 0.1607], ["Si", "1a", 0, 0, 0], ["C", "2i", "2/3", "1/3", 0.2592], ["P", "1d", "1/3", "2/3", 0.5]], "relaxed_in": "r²SCAN", "before_relaxation": {"source": "a calculated one from the Open Quantum Materials Database", "space_group": "P-6m2", "cell": {"a": 3.4, "c": 12.872}, "sites": [["Zr", "2g", 0, 0, 0.3603], ["Zr", "2h", "1/3", "2/3", 0.1603], ["Si", "1a", 0, 0, 0], ["C", "2i", "2/3", "1/3", 0.2587], ["P", "1d", "1/3", "2/3", 0.5]]}}, "notes_on_the_results": {"notes": ["Through its 3 C and 3 P, Zr1 shares a face with 1 Zr, edges with 9 Zr, and corners with 9 Zr (Zr–C/P–Zr 137 to 179°). Through its 3 C, Zr2 shares edges with 3 Zr, and corners with 9 Zr (Zr–C–Zr 94 to 179°). That count leaves out Si.", "The formation energy is relative to ω-Zr (lower in r²SCAN than its usual form), diamond Si, graphite and black P (measured enthalpies usually start from red P or else from white P, which lies higher).", "No lower state came from starting with parallel spins."]}, "run_times": {"relaxation_and_ground_state": ["The learned potential PET-MAD, first guess at the structure, which DFT may not use (8 atoms): 12 s on 4 vCPUs (AMD EPYC).", "r²SCAN single point, 5 runs (8 atoms): from 6 s (300 k-points, light settings) to 17 s (900 k-points) on 4 vCPUs (Intel Xeon), summing to 58 s.", "r²SCAN relaxation (8 atoms, 363 k-points, 5 steps): 23 s on 4 vCPUs (Intel Xeon).", "r²SCAN single point with band energies (8 atoms, 432 k-points, bands at 180 k-points): 22 s on 4 vCPUs (Intel Xeon).", "Together these used 7.7 vCPU-minutes."]}}